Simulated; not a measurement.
{"what": "Modifying a surface, as before an etch: O replaced by 2 F, on a rearranged form of fluorinated monoclinic HfO₂(-111), with F", "coverage": "3 exchanges in the cell, which is 2.3 per nm², or 1 for each (1×1) cell of the unreconstructed face", "series": "The coverage changes, through 1, 2, 3, 4 and 6 in the cell.", "method": "Plane-wave PAW DFT in our DFT code, with a smooth cutoff centred on 570 eV, a Γ-centred 2×2 mesh, a dipole correction, and Gaussian smearing of 0.02 eV, extrapolated to zero. Slabs and gases were relaxed in r²SCAN+rVV10. RPBE, rev-vdW-DF2 and HSE06 are single points on the r²SCAN+rVV10 structures and lattice, and of those only rev-vdW-DF2 has dispersion. The cell keeps the untreated lattice, so a modified layer can be strained. Energies have no zero-point, thermal or spin–orbit terms, and none is a barrier. Each slab's energy had a search for lower electronic states, spin-polarised ones included (a lighter one in HSE06). Each gas is the lowest of a few shapes, in each functional's own lowest spin, which needn't be the measured ground state.", "starting_surface": "Hf₃₆F₄₈O₄₈, over 131.0 Å². The slab was cut from the bulk crystal, with 3 trilayers, of which the lowest is held. Some of the top layer's O were each exchanged for two F, at places that were sought with the learned potential PET-MAD and ranked in r²SCAN+rVV10. That layer is an oxyfluoride, with about a quarter of the F below the surface. Its back has the same ending, which is held too. All that, and any count in its name, describes the surface as it was first made. A further search with nothing added, on learned potentials and then in DFT, found a rearranged form, which is the start here. Its energy against the first, in eV a cell, is -1.99 in r²SCAN+rVV10, -4.45 in RPBE and -2.62 in rev-vdW-DF2. Back bonds broken: 9 Hf–O and 16 Hf–F. New ones: 8 Hf–F and 11 Hf–O. Some F has gone into the slab, down to 2.5 Å under the first form's top cation. Atoms other than H, N, O, S and halogens that lie over 1.2 Å from the first places that they best match: 1 Hf (up to 6.4 Å; 1 lifted, by up to 2.9). Its top, from which heights count, lies 2.3 Å above the first form's. A real surface needn't have this form.", "search": "Basin hopping with short anneals, on the learned potentials PET-MAD-XS and PET-MAD-S (1.6), which have no spin, tried 5,214 structures, with the added atoms on the surface, in its bonds and beneath it. From the lowest, 200 more were tried on another learned potential. The lowest from a search that began on the surface as it was first made was a start and a candidate too. The lowest structures on like materials were also tried here, first on a learned potential. The surface's own atoms could move, but none was added or lost beyond the exchange, which fixes only the net composition. A structure didn't count if a molecule had come off, if two like added atoms had bonded, if one lay among the held atoms, or if it stood over 6 Å above the starting top. DFT calculated 21 of them and relaxed 19, with PET-MAD-S choosing the optimiser's steps. The lowest in this cell needn't be the real surface's form, nor one that it can reach.", "known_errors": "This surface's values haven't been checked against measurements. On elemental metals, r²SCAN+rVV10 overbound 14 measured adatoms by a mean 12% of their bonds (0.41 eV), and RPBE erred by 5%. Against nine measured enthalpies of reactions among main-group gases, the bare electronic energies were off by a mean 2% (0.16 eV) in r²SCAN+rVV10, 8% in RPBE, 5% in rev-vdW-DF2 and 2% in HSE06. Against four of tungsten's fluorides, which also lack spin–orbit coupling, r²SCAN+rVV10 overbound by a mean 7% (0.9 eV). Removal energies haven't been checked against measurements, and aren't etch rates. They can jump by several eV between coverages, with how well the hole heals. Of about 1,600 whose remaining atoms another calculation also reached, a fifth were over 10% lower with the rest in its lowest known form. RPBE's removal energies can be far below the others'. In one test each on Si, TiN and HfO₂, relaxing the slabs in RPBE at its own volume raised them by 1, 5 and 19% (up to 0.65 eV), which closed under a fifth of that difference. A second search, twice as hard and from another seed, ended over 0.05 eV a cell above or below the first in 3 of 78 plain overlayers, and in 33 of 76 rebuilt layers. Those 33 differed by a median 3% of the mean reaction energy (0.04 eV), and four by over 10%. On the same structures and one k-point, VASP differed from our DFT code by a mean 0.7% in both 173 reaction energies (0.01 eV) and 100 removal energies (0.03 eV). Lower structures can still have been missed. A rebuilt layer's shift of levels depends on the structure that its search ended in, which all the methods share. In 76 such layers a second search moved it by a mean 22% (0.24 eV) in r²SCAN+rVV10, and by up to 2 eV, with a change of sign. It moved 78 plain overlayers' shifts by a mean 4%, and seven of those by 0.05 to 0.5 eV.", "lowest_structure_in_r²SCAN+rVV10": "Back bonds broken in the cell, besides those of the atoms that were exchanged: 4 (3 of them to the starting surface's bridging OH, NHₓ or F). Added atoms that lie beneath a neighbour: 1. Atoms other than H, N, O, S and halogens that lie over 1.2 Å from the starting places that they best match: 1 Hf (up to 4.7 Å; 1 lifted by over 1.5 Å, and at most 3.0). New bonds among the surface's own atoms: 1 Hf–F.", "reaction_energies_eV (negative is downhill)": [{"reaction": "O(surface) + 2 HF(g) → 2 F(surface) + H₂O(g)", "mean_from_the_starting_surface": {"r²SCAN+rVV10": -1.43, "RPBE": -1.13, "rev-vdW-DF2": -1.22, "HSE06": -1.28}, "methods_on_its_sign": "they agree", "mean_from_2_to_3_in_the_cell": {"r²SCAN+rVV10": -1.65, "RPBE": -0.96, "rev-vdW-DF2": -1.32, "HSE06": -1.33}}, {"reaction": "O(surface) + F₂(g) → 2 F(surface) + 1/2 O₂(g)", "mean_from_the_starting_surface": {"r²SCAN+rVV10": -4.57, "RPBE": -4.16, "rev-vdW-DF2": -4.22, "HSE06": -4.48}, "methods_on_its_sign": "they agree"}], "taking_off_an_atom": {"about": "The energy to take one atom of the surface into the gas, alone or with ligands from within 5 Å. PET-MAD-S ranked up to 12 unlike atoms that have enough within that reach, mostly with only their own and the nearest others, and DFT relaxed what the easiest of those left behind. That had no further search, so each value is an upper bound on its reaction's energy in this cell. A lone atom was taken from a modified site. Bonds and moves are net changes, since a like atom can drop into the hole. Only these products were tried.", "from_this_surface": [{"leaves_as": "HfF₄(g)", "its_unpaired_electrons_in_r²SCAN+rVV10": 0, "energy_eV": {"r²SCAN+rVV10": 2.98, "RPBE": 1.13, "rev-vdW-DF2": 2.33, "HSE06": 2.15}, "methods_on_the_sign": "they agree", "bonds_cut": {"Hf–F": 4}, "its_ligands": "It had 4 of its 4 ligands already.", "atoms_tried": 2, "largest_move_of_the_rest_Å": 0.89}]}, "the_modified_layer": {"about": "All in r²SCAN+rVV10, as means over each group. For the surface's own atoms, two numbers are the values before and after the modification. Bonds are judged by distance. A back bond joins two of the starting surface's atoms, other than H and terminal groups, and counts as broken once it's 25% longer or another atom has gone into it. ICOHP (more negative for a stronger covalent bond, and not a bond energy) and the bond order ICOBI come from our DFT code's own, still provisional projection, and compare only between bonds of the same elements. Bader's charges are left out where their basins are in doubt. Löwdin's depend on the projection, and show only trends. The starting surface already has atoms like the added ones, so which count as added, here and in the structure, goes only by matching their places, and differs from the net change. That also counts any contact that has only slipped across our limit for a bond, with hardly a move.", "added_atoms": [{"atoms": "4 F, bonded to 2 Hf", "height_over_those_Å": 0.44, "Bader_charge_e": -0.74, "Löwdin_charge_e": -0.43, "F–Hf": {"length_Å": 2.11, "range_Å": [2.03, 2.19], "ICOHP_eV": -4.1, "ICOBI": 0.42}}, {"atoms": "1 F, bonded to 2 Hf, with at least one of those over 0.6 Å above it", "height_over_those_Å": -0.06, "Bader_charge_e": -0.79, "Löwdin_charge_e": -0.47, "F–Hf": {"length_Å": 2.123, "ICOHP_eV": -3.92, "ICOBI": 0.38}}, {"atoms": "1 F, bonded to 1 Hf", "height_over_those_Å": 1.54, "Bader_charge_e": -0.68, "Löwdin_charge_e": -0.41, "F–Hf": {"length_Å": 1.879, "ICOHP_eV": -7.61, "ICOBI": 0.91}}], "net_change_in_the_count_of_F_atoms, by_their_bonds_to_atoms_other_than_H": {"F with 1": -2, "F with 2": 9, "F with 3": -1}, "lowest_and_highest_added_atom_over_the_starting_top_Å": [-4.58, 0.56], "mean_distance_to_the_nearest_like_added_atom_Å": {"F": 2.9}, "the_surface's_atoms": [{"atoms": "4 Hf, bonded to 1 F of the added atoms", "rise_Å": 0.05, "Bader_charge_e": [2.79, 2.83], "change_of_Löwdin_charge_e": 0.06, "back_bonds_an_atom": {"before": 6.8, "kept": 6.0, "lost_in_the_exchange": 0.8, "new": {"F": 0.2}}, "kept_back_bonds": {"to": "F, O", "length_Å": [2.165, 2.19], "ICOHP_eV": [-3.92, -3.8], "ICOBI": [0.435, 0.427]}}, {"atoms": "1 Hf, bonded to 2 F of the added atoms", "rise_Å": 0.02, "Bader_charge_e": [2.77, 2.83], "change_of_Löwdin_charge_e": 0.06, "back_bonds_an_atom": {"before": 7.0, "kept": 6.0, "lost_in_the_exchange": 1.0}, "kept_back_bonds": {"to": "F, O", "length_Å": [2.167, 2.153], "ICOHP_eV": [-3.98, -4.04], "ICOBI": [0.454, 0.457]}}, {"atoms": "1 lifted Hf, bonded to 2 F of the added atoms", "rise_Å": 3.05, "Bader_charge_e": [2.77, 2.87], "change_of_Löwdin_charge_e": 0.21, "back_bonds_an_atom": {"before": 6.0, "kept": 0.0, "broken": 3.0, "lost_in_the_exchange": 3.0}}, {"atoms": "1 Hf, bonded to 3 F of the added atoms", "rise_Å": -0.06, "Bader_charge_e": [2.79, 2.88], "change_of_Löwdin_charge_e": 0.09, "back_bonds_an_atom": {"before": 6.0, "kept": 4.0, "lost_in_the_exchange": 2.0}, "kept_back_bonds": {"to": "F, O", "length_Å": [2.172, 2.117], "ICOHP_eV": [-3.75, -4.33], "ICOBI": [0.405, 0.485]}}], "broken_back_bonds_in_the_cell": 4}, "levels_eV": {"about": "The edges are the highest filled and lowest empty levels on the mesh, from the vacuum over the top face. The whole slab's are often states of its untreated back, so the upper half's take only levels with a third or more of their weight above about the starting slab's middle, and can jump by 1 eV or more as a level crosses that share. They are a thin slab's, which may be surface states, and aren't the bulk's ionisation energy or electron affinity.", "edges": {"r²SCAN+rVV10": {"before": {"whole_slab": [-9.97, -5.12], "upper_half": [-9.97, -4.01]}, "after": {"whole_slab": [-9.19, -4.18], "upper_half": [-9.19, -3.67]}}, "HSE06": {"before": {"whole_slab": [-10.9, -4.87], "upper_half": [-10.9, -3.67]}, "after": {"whole_slab": [-10.09, -3.88], "upper_half": [-10.09, -3.3]}}}, "rise_of_the_vacuum_level_over_the_held_atoms'_potential": {"r²SCAN+rVV10": -0.87, "RPBE": -0.84, "rev-vdW-DF2": -0.83, "HSE06": -0.92}}, "other_structures": {"others_that_r²SCAN+rVV10_relaxed_to_within_0.01_to_0.2_eV_a_cell": 7, "some_with_other_sites_or_bonds (which needn't be the next lowest)": [{"r²SCAN+rVV10_energy_above_this_one_eV_a_cell": 0.08, "added_atoms": "2 F bonded to 1 Hf; 2 F bonded to 2 Hf; 1 F bonded to 2 Hf, with at least one of those over 0.6 Å above it; 1 F bonded to 3 Hf. Broken bonds of the surface's own: 5. New ones: 2."}]}, "structure": {"about": "Relaxed in r²SCAN+rVV10, in Cartesian Å, and without its 69 deepest atoms.", "cell": [[11.87, 0.0, 0.0], [-4.945, 11.033, 0.0], [0.0, 0.0, 30.0]], "added": ["F 0.83 10.62 15.66", "F 7.38 0.86 12.25", "F -2.46 10.54 12.04", "F 3.28 1.71 11.27", "F 3.98 5.16 10.80", "F 5.64 1.29 10.53"], "others": ["F 4.89 8.84 15.30", "F 6.50 2.16 14.66", "F 8.58 0.15 14.40", "Hf 6.52 0.37 14.13", "F 2.30 9.29 13.78", "Hf 4.28 9.34 13.60", "F -1.37 3.67 13.16", "F 4.83 0.37 12.99", "F 5.13 7.60 12.97", "F 5.63 10.53 12.73", "F 1.53 4.80 12.33", "F 7.90 8.52 12.29", "F 8.18 3.32 11.98", "F 2.89 6.92 11.95", "F 6.54 6.01 11.72", "F 0.99 9.66 11.71", "F 0.34 2.47 11.65", "O 3.90 9.21 11.41", "F 9.41 5.42 11.40", "Hf -1.51 3.51 11.31", "Hf -0.67 10.81 10.97", "Hf 4.82 7.04 10.95", "O 9.66 1.59 10.94", "F -1.44 8.86 10.76", "Hf 1.89 5.52 10.63", "Hf -3.49 9.28 10.61", "Hf 5.18 10.71 10.59", "F 6.17 8.67 10.51", "Hf 7.61 2.03 10.49", "O 0.27 0.02 10.46", "F -0.15 4.84 10.44", "F 0.93 7.38 10.34", "Hf 1.57 1.69 10.20", "F 6.45 3.77 10.19", "Hf 7.77 5.48 10.16", "Hf 2.19 9.09 10.14", "O 8.01 0.00 9.81", "O 8.50 7.36 9.78", "O 2.16 3.64 9.77", "O 8.86 3.66 9.63", "O -2.25 10.99 9.60", "O 3.32 7.37 9.57", "O 5.95 6.31 9.36", "O 0.45 10.01 9.35", "F -0.34 2.49 9.33", "O 5.14 10.23 8.63", "F 4.42 2.78 8.61", "F -1.15 6.51 8.59", "O 7.24 1.94 8.31", "O 1.61 5.63 8.30", "O -3.97 9.32 8.29", "O 1.71 1.81 8.06", "O 8.02 5.51 8.03", "O 2.43 9.19 8.01", "Hf 2.71 3.80 7.80", "Hf -2.89 7.49 7.78", "Hf 8.36 0.11 7.72", "O 4.01 5.33 7.56", "O -1.57 9.02 7.56", "O 9.64 1.69 7.54"]}, "run_times": ["r²SCAN+rVV10 relaxation of the starting surface in our DFT code, with other functionals' single points, 2 runs (132 atoms): 1,160 to 6,216 s each on 16 vCPUs (AMD EPYC, Intel Xeon).", "r²SCAN+rVV10 relaxations of a gas in our DFT code, with other functionals' single points, 5 runs (2 to 5 atoms): 143 to 1,851 s each on 8 vCPUs (AMD EPYC).", "r²SCAN+rVV10 relaxations with the treatment undone, in our DFT code (132 atoms): 776 s on 16 vCPUs (Intel Xeon).", "HSE06 single points in our DFT code, from r²SCAN+rVV10's states, 2 runs (130 to 132 atoms): 4,507 to 6,635 s each on 32 vCPUs (Intel Xeon).", "basin hopping on the learned potentials PET-MAD-XS and PET-MAD-S (1.6), 2 runs (135 atoms): 2,016 to 2,050 s each on 16 vCPUs (AMD EPYC).", "random changes to structures, with no calculation: 9 s on 4 vCPUs (AMD EPYC).", "relaxations with a learned potential, and not DFT, 2 runs (135 atoms): 2 to 36 s each on one shared H100.", "r²SCAN+rVV10 relaxations of a coverage's candidates in our DFT code, with other functionals' single points (135 atoms): 7,805 s on 16 vCPUs (Intel Xeon).", "r²SCAN+rVV10 relaxations of the surfaces that products leave behind, in our DFT code, with other functionals' single points (130 atoms): 2,377 s on 16 vCPUs (Intel Xeon 6975P-C)."]}